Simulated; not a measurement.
{"formula": "Na2Se", "space_group": "Fm-3m", "property": "relaxed structure and ground state", "method": {"name": "AM05", "program": "VASP 6.6.1", "in_general": "The crystal is relaxed with density functional theory in VASP, a plane-wave PAW code, using AM05, a GGA functional, with spin. DFT starts from a learned potential's guess (PET-MAD or PET-OMat) where that lies near the starting structure, and from the starting structure too where the guess goes far. A few collinear magnetic orders are tried wherever a moment survives, and the relaxation keeps the starting symmetry unless such an order lowers it. All this is at 0 K, for perfectly ordered crystals, without zero-point energy, spin–orbit coupling, a Hubbard U or long-range dispersion forces. VASP gives the energies, forces and stresses, and our own optimiser moves the atoms and the cell, with the stress corrected for the finite cutoff."}, "structure": {"cell": {"a": 6.829}, "sites": [["Na", "8c", 0.25, 0.25, 0.25], ["Se", "4a", 0, 0, 0]], "relaxed_in": "AM05", "starting_structure": "a measured one from the Crystallography Open Database", "before_relaxation": {"space_group": "Fm-3m", "cell": {"a": 6.809}, "sites": [["Na", "8c", 0.25, 0.25, 0.25], ["Se", "4a", 0, 0, 0]]}}, "values": {"volume_Å3_per_atom": 26.54, "density_g_per_cm3": 2.61, "formation_energy_eV_per_atom": -1.024, "band_gap_eV": 2.08, "least_direct_gap_eV": 2.08, "magnetic_order": "none"}, "measured": ["Measured at an unlisted temperature: a = 6.809 Å (Zintl et al., Zeitschrift für Elektrochemie und angewandte physikalische Chemie 40, 588, 1934; COD 1011378). Cells that old were often given in kX units, and so may be 0.2% too short. The relaxed volume is 0.9% larger."], "notes_on_the_results": {"notes": ["Relaxed Na₂Se: space group Fm-3m, 3 atoms in the primitive cell, 26.54 Å³ per atom, 2.61 g/cm³", "Neighbours: Na has 4 Se at 2.96 Å [NaSe₄ tetrahedron]. Se has 8 Na at 2.96 Å [SeNa₈ cube]. The shortest Na–Na distance is 3.41 Å.", "Formation energy: −1.024 eV per atom, from bcc Na (space group Im-3m) and trigonal Se (space group P3_121).", "Magnetism: no moments survive from a start with parallel spins.", "Band gap (AM05): 2.08 eV, direct, at Γ."]}, "run_times": {"this_calculation": ["VASP, AM05 single point, 2 runs (3 atoms): 6 s (6×6×6 k-mesh) and 9 s (4×4×4 k-mesh, spin-polarised, light settings) on 16 vCPUs.", "The learned potential PET-OMat, finite-difference Hessian to precondition DFT's relaxation (3 atoms): 7 s on 4 vCPUs (AMD EPYC).", "VASP, AM05 relaxation (3 atoms, 4×4×4 k-mesh, 3 steps): 17 s on 16 vCPUs (AMD EPYC).", "VASP, AM05 single point with band energies (3 atoms, 5×5×5 k-mesh, bands at 56 k-points): 11 s on 16 vCPUs (Intel Xeon).", "Together these used 12 vCPU-minutes."]}}